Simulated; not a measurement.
{"formula": "Na5Al3F14", "space_group": "P4/mnc", "property": "relaxed structure and ground state", "method": {"name": "MS2", "program": "VASP 6.6.1", "in_general": "The crystal is relaxed with density functional theory in VASP, a plane-wave PAW code, using MS2, a meta-GGA functional, with spin. DFT starts from a learned potential's guess (PET-MAD or PET-OMat) where that lies near the starting structure, and from the starting structure too where the guess goes far. A few collinear magnetic orders are tried wherever a moment survives, and the relaxation keeps the starting symmetry unless such an order lowers it. All this is at 0 K, for perfectly ordered crystals, without zero-point energy, spin–orbit coupling, a Hubbard U or long-range dispersion forces. VASP gives the energies, forces and stresses, and our own optimiser moves the atoms and the cell, with the stress corrected for the finite cutoff. In our tests, runs on one structure settled in states up to 0.17 eV per atom apart, and volumes were up to 8% too small."}, "structure": {"cell": {"a": 6.974, "c": 10.379}, "sites": [["Na", "2a", 0, 0, 0], ["Na", "8g", 0.2214, 0.7214, 0.25], ["Al", "2b", 0, 0, 0.5], ["Al", "4c", 0, 0.5, 0], ["F", "4e", 0, 0, 0.3274], ["F", "8h", 0.2522, 0.5717, 0], ["F", "16i", 0.0393, 0.3196, 0.1207]], "relaxed_in": "MS2", "starting_structure": "a measured one from the Crystallography Open Database", "before_relaxation": {"space_group": "P4/mnc", "cell": {"a": 7.014, "c": 10.402}, "sites": [["Na", "2a", 0, 0, 0], ["Na", "8g", 0.2232, 0.7232, 0.25], ["Al", "2b", 0, 0, 0.5], ["Al", "4c", 0, 0.5, 0], ["F", "4e", 0, 0, 0.3289], ["F", "8h", 0.2523, 0.5642, 0], ["F", "16i", 0.0364, 0.3206, 0.1198]]}}, "values": {"volume_Å3_per_atom": 11.47, "density_g_per_cm3": 3.04, "formation_energy_eV_per_atom": -3.236, "band_gap_eV": 7.24, "least_direct_gap_eV": 7.27, "magnetic_order": "none"}, "measured": ["Measured at an unlisted temperature: a = 7.014 Å and c = 10.402 Å (Jacoboni et al., Journal of Solid State Chemistry, 1981; COD 9012139). The relaxed volume is 1.4% smaller. In the measured cell, the relaxed fractional coordinates put every atom within 0.06 Å of its measured place."], "notes_on_the_results": {"notes": ["Relaxed Na₅Al₃F₁₄: space group P4/mnc, 44 atoms in the primitive cell, 11.47 Å³ per atom, 3.04 g/cm³", "Neighbours: Na1 has 8 F at 2.57 Å [distorted NaF₈ cube]. Na2 has 8 F (4 at 2.25 to 2.28 and 4 at 2.61 to 2.81 Å) [2 more F at 3.36 Å]. Al1 and Al2 have 6 F at 1.79 to 1.83 Å [AlF₆ octahedron]. F1 has 1 Al at 1.79 Å and 4 Na at 2.61 Å. F2 has 2 Al at 1.80 and 1.83 Å (148° apart) and 2 Na at 2.81 Å. F3 has 1 Al at 1.80 Å and 3 Na (1 at 2.25, 1 at 2.28 and 1 at 2.57 Å). The shortest Na–Al distance is 3.39 Å, Al–Al 3.49 Å and Na–Na 3.51 Å.", "Formation energy: −3.236 eV per atom, from bcc Na (space group Im-3m), fcc Al (space group Fm-3m) and F₂ molecules.", "Magnetism: no moments survive from a start with parallel spins.", "Band gap (MS2): 7.24 eV, indirect, from M to Γ. The least direct gap is 7.27 eV, at Γ."]}, "run_times": {"this_calculation": ["The learned potential PET-MAD, first guess at the structure, which DFT may not use (44 atoms): 10 s on 4 vCPUs (Intel Xeon).", "VASP, MS2 single point (44 atoms, 18 k-points, spin-polarised, light settings): 19 min on 4 vCPUs (AMD EPYC).", "VASP, MS2 single point (44 atoms, 36 k-points): 6.0 min on 16 vCPUs (AMD EPYC).", "The learned potential PET-OMat, finite-difference Hessian to precondition DFT's relaxation (44 atoms): 11 s on 4 vCPUs (Intel Xeon).", "VASP, MS2 relaxation (44 atoms, 18 k-points, 3 steps): 8.2 min on 16 vCPUs (Intel Xeon).", "VASP, MS2 single point with band energies (44 atoms, 36 k-points, bands at 50 k-points): 28 min on 16 vCPUs (AMD EPYC).", "Together these used 12 vCPU-hours."]}}